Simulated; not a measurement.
{"formula": "FeNi5Pd2", "space_group": "I4/mmm", "property": "Bader charges", "method": {"name": "r²SCAN, with Bader's analysis of the density", "program": "our DFT code", "known_error": "In our tests on over 100 crystals, our DFT code's and VASP's mean charges of an element differed by 0.01 e in the median, and by about 0.3 e at most, in perchlorates, where our DFT code's match a calculation with all the electrons."}, "notes": ["Sites are numbered by element in the order of the structure's list, and are given only where an element's atoms differ by 0.05 e or more.", "A Bader charge is not an oxidation state: in a salt it's usually smaller, and in an alloy it also counts how the atoms share the space.", "Our own script averages the atoms' charges, and gives any maximum of the density on a bond between two like atoms of a non-metal or metalloid to those atoms.", "Electrons between the atoms, as in an electride, count as an atom's unless the density has a maximum there.", "The remaining notes are on the crystal's structure and ground state.", "r²SCAN puts the magnetic metals Cr, Fe and Co too low in energy beside many of their compounds, so one that has been made can seem unstable, most of all where that element is among its competing phases.", "r²SCAN can give a metal moments that are too large, or that the real one lacks, and can choose the wrong order."], "structure": {"cell": {"a": 3.669, "c": 14.107}, "sites": [["Fe", "2a", 0, 0, 0], ["Ni", "2b", 0, 0, 0.5], ["Ni", "8g", 0, 0.5, 0.1159], ["Pd", "4e", 0, 0, 0.2524]], "relaxed_in": "r²SCAN", "starting_structure": "a calculated one from the Alexandria database"}, "values": {"mean_charges_e": {"Fe": 0.53, "Ni": -0.01, "Pd": -0.25}, "charges_of_unlike_sites_e": {"Ni1": -0.11, "Ni2": 0.02}, "mean_basin_volumes_Å3": {"Fe": 10.3, "Ni": 11.1, "Pd": 14.6}}, "ground_state": {"method": "r²SCAN", "program": "our DFT code", "energy_above_hull_meV_per_atom": 44, "magnetic_order": "ferromagnetic"}, "run_times": {"this_property": ["Our DFT code, r²SCAN single point with Bader charges (8 atoms, 1,125 k-points, spin-polarised): 98 s on 4 vCPUs (AMD EPYC)."]}}